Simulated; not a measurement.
{"formula": "YSb3O9", "space_group": "Cmcm", "property": "electronic permittivity and Born charges", "method": {"name": "HSE06 perturbation theory, with the ions held, on the structure from r²SCAN", "program": "dft", "known_error": "In our tests of HSE06 on 19 crystals without moments, the electronic permittivity was typically 2% from the measured one, and at worst 35% too low."}, "notes": ["The indices and the reflectance, at normal incidence, hold well below the gap and above the vibrations, and the polarisability is by Clausius and Mossotti's relation. A single permittivity is a mean over directions, and the single index and the reflectance follow from the mean electronic permittivity. The principal indices are listed lowest first, and the birefringence is their spread.", "Tensors have x along a and y in the plane of a and b, and a Born tensor is that of the atom at its site's listed position, with a row for each direction of the field. An element's sites are numbered in the structure's order.", "The structure's stability wasn't tested in HSE06.", "The values leave out spin–orbit coupling.", "The remaining notes are on the crystal's structure and ground state.", "The gap in r²SCAN is typically 20 to 30% too narrow, by our tests."], "structure": {"cell": {"a": 6.545, "b": 8.787, "c": 11.465}, "sites": [["Y", "4c", 0, 0.253, 0.25], ["Sb", "4a", 0, 0, 0], ["Sb", "8f", 0, 0.3769, 0.593], ["O", "4c", 0, 0.5472, 0.25], ["O", "8f", 0, 0.1613, 0.6201], ["O", "8f", 0, 0.3932, 0.076], ["O", "16h", 0.194, 0.1161, 0.1031]], "relaxed_in": "r²SCAN", "starting_structure": "a guess, made by putting other elements into another crystal's structure, and relaxing or resizing it with learned potentials"}, "values": {"electronic_permittivity": 3.72, "refractive_index": 1.93, "principal_refractive_indices": [1.9, 1.938, 1.944], "birefringence": 0.044, "reflectance_below_the_gap": 0.1, "electronic_polarisability_Å3_per_formula_unit": 18.7, "electronic_permittivity_tensor": [[3.61, 0, 0], [0, 3.78, 0], [0, 0, 3.76]], "born_charges_e": [{"site": "Y", "mean": 4.11, "tensor": [[2.96, 0, 0], [0, 4.05, 0], [0, 0, 5.32]]}, {"site": "Sb1", "mean": 4.91, "tensor": [[4.97, 0, 0], [0, 5.62, -0.72], [0, 0.49, 4.16]]}, {"site": "Sb2", "mean": 4.85, "tensor": [[5.28, 0, 0], [0, 4.64, -0.15], [0, 0.42, 4.64]]}, {"site": "O1", "mean": -2.17, "tensor": [[-1.4, 0, 0], [0, -1.86, 0], [0, 0, -3.25]]}, {"site": "O2", "mean": -1.96, "tensor": [[-1.43, 0, 0], [0, -2.9, -0.61], [0, -0.52, -1.54]]}, {"site": "O3", "mean": -2.05, "tensor": [[-1.38, 0, 0], [0, -2.24, 0.24], [0, 0.02, -2.52]]}, {"site": "O4", "mean": -2.14, "tensor": [[-2.87, -0.25, -0.15], [-0.08, -1.7, -0.42], [-0.08, -0.48, -1.84]]}]}, "ground_state": {"method": "r²SCAN", "program": "dft", "energy_above_hull_meV_per_atom": 26, "magnetic_order": "none"}, "notes_on_the_results": {"notes": ["The remaining notes are on the crystal's structure and ground state.", "The crystal lies 26 meV per atom above another structure of this formula, one built by analogy with a form of YTa₃O₉, in space group P2_1/m."]}, "run_times": {"this_property": ["HSE06 single point (26 atoms, 16 k-points): 25 s on 16 vCPUs (Intel Xeon).", "HSE06 DFPT permittivity and Born charges with their ground state (26 atoms, 16 k-points, further k-points of its own for the field's response): 2.4 min on 16 vCPUs (Intel Xeon).", "Together these used 45 vCPU-minutes."]}}